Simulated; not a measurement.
{"formula": "BaRh6Si4", "space_group": "P-6m2", "property": "optical response and colour of a metal", "method": {"name": "r²SCAN", "program": "dft", "known_error": "In our tests on 21 metals, its reflectance near 633 nm missed the measured one by 4 percentage points in the median, but by 19 to 28 in copper, TiN and AuAl₂, and in an earlier test by 38 in VN."}, "notes": ["The spectrum is that of independent particles, without local fields or spin–orbit coupling. The free electrons' damping isn't calculated, but taken as 0.1 eV. The transitions between bands are smeared by 0.1 eV, and their lifetimes, which would smooth peaks and dips, are left out.", "A reflectance is a flat surface's at normal incidence, and the colour is that of its mirror reflection in daylight. They and ε are means over polarisations. The film is free-standing and has that mean ε, and the sunlight is AM1.5G. The sphere is far smaller than the wavelength, and a value for a range is a mean over photon energy.", "The lowest plasmon is taken as the first energy at which ε₁ rises through zero with an ε₂ under 2, or under 5 if that zero is sharp. The strongest peak of energy loss can lie far higher. Over 8 eV ε₁ often grazes zero, so the plasmon can be many eV wide, and another zero could have counted. Its energy hasn't been tested against measurement."], "values": {"unscreened_plasma_energy_of_free_electrons_eV": 3.09, "least_unscreened_plasma_energy_over_polarisations_eV": 2.97, "polarisation_of_plasmon_and_onset": "along c", "lowest_plasmon_eV": 20.47, "interband_onset_eV": null, "reflectance_percent": {"450 nm": 48, "550 nm": 56, "633 nm": 57, "650 nm": 57}, "permittivity_at_633_nm": {"ε1": 3.0, "ε2": 27}, "interband_ε2": {"0.5 eV": 27, "0.75 eV": 34, "1 eV": 34, "1.25 eV": 28, "1.5 eV": 25, "2 eV": 26, "3 eV": 13, "5 eV": 8.2}, "colour_CIELAB": {"L*": 80, "a*": -2, "b*": 6, "C*": 7}, "sunlight_absorbed_by_an_opaque_piece_percent": 45, "daylight_through_a_10_nm_film_percent": 20, "width_of_hyperbolic_range_eV": 0.0, "absorption_of_a_small_sphere_in_water_um2_per_um3": {"400 to 700 nm": 14, "700 to 1350 nm": 4.0}, "mean_interband_ε2_from_800_to_2500_nm": 31}, "structure": {"cell": {"a": 7.102, "c": 3.801}, "sites": [["Ba", "1a", 0, 0, 0], ["Rh", "3j", 0.5333, 0.4667, 0], ["Rh", "3k", 0.203, 0.797, 0.5], ["Si", "1c", "1/3", "2/3", 0], ["Si", "3k", 0.7924, 0.2076, 0.5]], "relaxed_in": "r²SCAN", "starting_structure": "a calculated one from the Open Quantum Materials Database"}, "ground_state": {"method": "r²SCAN", "program": "dft", "energy_above_hull_meV_per_atom": 35, "magnetic_order": "none"}, "notes_on_the_results": {"notes": ["The free electrons' plasma energy is 3.09 eV (3.0 across c and 3.3 along c). The plasmon is given for light polarised along c, where the crystal conducts best. That polarisation's ε₁ first rises through zero at 0.62 eV, but with an ε₂ of 22 that is too damped to count as a plasmon. The lowest zero that is sharp, or has little loss, is the plasmon at 20.47 eV.", "Up to 8 eV, the mean ε₂ of the transitions between bands has a local peak of 39 at 0.9 eV. For light polarised along c, the ε₂ of the transitions between bands is already over 1 at 0.3 eV, the lowest energy that is looked at, so no onset is given. A clear window, in which it stays under 1 just above the plasmon, is looked for only where the plasmon lies under 5 eV.", "At 633 nm, by axis, ε is −0.67 + 25i across c and 10 + 30i along c.", "The absorption of a small sphere of it in water has no strong, clear peak between 0.5 and 5 eV, but rises to 53 μm² per μm³ by 5 eV. The sphere's plasmon needs ε₁ near −3.5 and a small ε₂.", "From 4.67 eV to 6.21 eV, ε₁ is negative for one polarisation and positive for another, and that is the widest of several such stretches. But to count as hyperbolic it has to be larger in size than ε₂ in both, and no such range is 0.05 eV wide. Within that stretch it comes nearest at 5.64 eV, where ε is 1.6 + 6.3i across c and −1.7 + 6.2i along c."]}, "run_times": {"this_property": ["r²SCAN single point with independent-particle optics (11 atoms, 432 k-points, 152 bands, k·p interpolation between the k-points): 2.0 min on 4 vCPUs (AMD EPYC)."]}}